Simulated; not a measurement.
{"formula": "TiV4Al5", "space_group": "P4/mmm", "property": "plasma frequency and Fermi velocity", "method": {"name": "r²SCAN", "program": "The DFT code and BoltzTraP2 26.3.1", "known_error": "In our tests on 28 metals, its plasma frequencies missed the measured ones by 13% in the median and were mostly too high, most of all in the magnets Fe and FeSn, at 1.7 and 2.6 times the measured."}, "notes": ["These are the figures of the magnetic order that is given, and can change much with that order."], "caution": "Some of these results are doubtful; see the notes after them.", "values": {"plasma_frequency_eV": null, "rms_fermi_velocity_1e5_m_per_s": null, "resistivity_times_mean_free_path_1e-16_ohm_m2": null}, "structure": {"cell": {"a": 2.709, "c": 20.119}, "sites": [["Ti", "1a", 0, 0, 0], ["V", "2g", 0, 0, 0.2015], ["V", "2g", 0, 0, 0.4029], ["Al", "1d", 0.5, 0.5, 0.5], ["Al", "2h", 0.5, 0.5, 0.1042], ["Al", "2h", 0.5, 0.5, 0.3022]], "relaxed_in": "r²SCAN", "starting_structure": "a calculated one from the Alexandria database"}, "ground_state": {"method": "r²SCAN", "program": "dft", "energy_above_hull_meV_per_atom": 34, "magnetic_order": "antiferromagnetic"}, "notes_on_the_results": {"notes": ["The sums over the Fermi surface are at 300 K, without spin–orbit coupling. The plasma frequency is Drude's, unscreened. All electrons are taken to have one mean free path λ, which isn't calculated. Correlations that make electrons heavier are left out. The figures below failed a check, so they are only a guide, and aren't given as values.", "The plasma frequency is 2.50 eV in the ab plane and 2.60 along c, with a root mean square of 2.53. The root-mean-square velocity is 2.58 × 10⁵ m/s. On their own k-mesh, these sums have 0.54 states per eV and atom at the Fermi level.", "The resistivity times λ is 20.6 × 10⁻¹⁶ Ω m² in the ab plane and 34.8 along c, with a harmonic mean of 23.8.", "These figures fail our check of the slopes at some points, where the interpolated ones are about 13% too shallow.", "The remaining notes are on the crystal's structure and ground state.", "Only some starts reach its moments, and DFT often gives such a metal moments that the real one lacks, so this one's may not be real."]}, "run_times": {"this_property": ["r²SCAN single point with band energies, 39 runs (20 atoms, 648 k-points, spin-polarised): from 28 s (bands at 40 k-points) to 3.1 min (bands at 511 k-points) on 16 vCPUs, summing to 49 min.", "BoltzTraP2, band interpolation and Boltzmann transport, 5 runs (20 atoms): from 4 s (26 bands, 40 irreducible k-points) to 18 s (26 bands, 1,235 irreducible k-points) on 4 vCPUs (AMD EPYC), summing to 41 s.", "BoltzTraP2, band interpolation and Boltzmann transport, 2 runs (20 atoms, 26 bands): 73 s (3,582 irreducible k-points) and 11 min (9,594 irreducible k-points) on 32 vCPUs.", "Together these used 19 vCPU-hours."]}}